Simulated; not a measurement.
{"formula": "YRh2", "space_group": "Fd-3m", "property": "pair of antisites", "of": {"defect": "Rh and Y on each other's sites", "charge": 0}, "method": {"name": "r²SCAN supercell, relaxed in a fixed cell", "program": "dft", "known_error": "It wasn't checked against measurement; in our tests larger cells changed it by up to 0.52 eV, and may change it by more where the two atoms aren't neighbours or leave their sites."}, "notes": ["Two nearby atoms of unlike elements, from among Rh and Y, were exchanged in a supercell of 48 atoms that repeats every 10.6 Å, and all atoms were relaxed in the fixed cell."], "structure": {"origin_choice": 2, "cell": {"a": 7.499}, "sites": [["Y", "8a", 0.125, 0.125, 0.125], ["Rh", "16d", 0.5, 0.5, 0.5]], "relaxed_in": "r²SCAN", "starting_structure": "a measured one from the Crystallography Open Database"}, "values": {"energy_to_exchange_two_nearby_atoms_eV": 3.5}, "ground_state": {"method": "r²SCAN", "program": "dft", "energy_above_hull_meV_per_atom": 0, "magnetic_order": "none"}, "notes_on_the_results": {"notes": ["The pair is Rh–Y (3.11 Å), whose exchange takes 3.50 eV.", "The mean distance to the atoms that were nearest to each site goes from 2.65 to 2.75 Å with Y on Rh's site (6 Rh, which end at 2.64 to 2.83 Å) and from 3.14 to 3.11 Å with Rh on Y's site (5 Y and 11 Rh, which end at 2.78 to 3.58 Å). Those atoms are each site's nearest before the swap, and needn't be so afterwards. The only distance that shortens by 0.4 Å or more, to under 3.6 Å, is Rh–Y, from 3.25 to 2.78 Å.", "A learned potential (PET-OMat) gave DFT its first guess, and found no other low minimum by pushing the atoms around this pair, leaving aside any in which it goes back."]}, "run_times": {"this_property": ["The learned potential PET-OMat, relaxations of a supercell with an antisite pair (48 atoms, 1 defect position): 22 s on 16 vCPUs (Intel Xeon).", "r²SCAN relaxation in a fixed cell, 2 runs (48 atoms, 3×3×3 k-mesh): 49 s (4 steps) and 90 s (7 steps) on 16 vCPUs (AMD EPYC).", "r²SCAN single point, 3 runs (48 atoms): from 93 s (3×3×3 k-mesh, spin-polarised) to 2.3 min (6×6×6 k-mesh) on 16 vCPUs (AMD EPYC), summing to 5.6 min.", "r²SCAN single point, 2 runs (6 atoms): 5 s (6×6×6 k-mesh) and 9 s (12×12×12 k-mesh) on 4 vCPUs (AMD EPYC).", "Together these used 2.2 vCPU-hours.", "Its runs, timed or not, include those on the perfect crystal."]}}